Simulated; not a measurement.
{"formula": "Cu2AsSeS2", "space_group": "Cmc2_1", "property": "plasma frequency and Fermi velocity", "method": {"name": "r²SCAN", "program": "The DFT code and BoltzTraP2 26.3.1", "known_error": "In our tests on 28 metals, its plasma frequencies missed the measured ones by 13% in the median and were mostly too high, most of all in the magnets Fe and FeSn, at 1.7 and 2.6 times the measured."}, "notes": ["BoltzTraP2 interpolated the bands from 381 irreducible k-points. The sums over the Fermi surface are at 300 K, without spin–orbit coupling. The plasma frequency is Drude's, unscreened. All electrons are taken to have one mean free path λ, which isn't calculated. Correlations that make electrons heavier are left out."], "values": {"plasma_frequency_eV": 2.28, "rms_fermi_velocity_1e5_m_per_s": 2.68, "resistivity_times_mean_free_path_1e-16_ohm_m2": 26.7, "lowest_plasma_frequency_eV": 1.88, "highest_plasma_frequency_eV": 2.88, "resistivity_times_mean_free_path_along_best_axis_1e-16_ohm_m2": 17.4, "resistivity_times_mean_free_path_along_worst_axis_1e-16_ohm_m2": 36.9}, "structure": {"cell": {"a": 10.994, "b": 7.298, "c": 6.098}, "sites": [["Cu", "8b", 0.1834, 0.1469, 0], ["As", "4a", 0, 0.2992, 0.4642], ["Se", "4a", 0, 0.2742, 0.8533], ["S", "8b", 0.1766, 0.1463, 0.3696]], "relaxed_in": "r²SCAN", "starting_structure": "a calculated one from the Alexandria database"}, "ground_state": {"method": "r²SCAN", "program": "dft", "energy_above_hull_meV_per_atom": 78, "magnetic_order": "none"}, "notes_on_the_results": {"notes": ["The plasma frequency is 2.88 eV along c, 1.94 along b and 1.88 along a, with a root mean square of 2.28. On their own k-mesh, these sums have 0.56 states per eV and atom at the Fermi level.", "The resistivity times λ is 17.4 × 10⁻¹⁶ Ω m² along c, 35.9 along a and 36.9 along b, with a harmonic mean of 26.7."]}, "run_times": {"this_property": ["r²SCAN single point with band energies, 5 runs (12 atoms, 192 k-points): from 16 s (bands at 72 k-points) to 50 s (bands at 320 k-points) on 16 vCPUs (AMD EPYC), summing to 2.9 min.", "BoltzTraP2, band interpolation and Boltzmann transport, 3 runs (12 atoms): from 2 s (5 bands, 155 irreducible k-points) to 4 s (4 bands, 72 irreducible k-points) on 4 vCPUs (Intel Xeon), summing to 9 s.", "Together these used 48 vCPU-minutes."]}}